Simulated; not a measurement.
{"pair": "Ne–Au", "atomic_numbers": [10, 79], "series": ["Short-range repulsion between Ne and another atom", "Short-range repulsion between Au and another atom"], "about": "The energy of two neutral atoms as they're pushed together, over that of the separate atoms in the same method. It sets how an ion scatters and slows in plasma etching, sputtering and implantation. Each value is that of the lowest electronic state found with the nuclei at rest. A real collision can be too fast to stay in that state, and can eject electrons, and in a solid the neighbours change the last few eV.", "method": "All-electron calculations in PySCF, spin-unrestricted, with scalar relativity (spin-free X2C), Gaussian nuclei, density fitting and no spin–orbit coupling. The basis is Dyall's uncontracted all-electron triple-zeta one, to which we added even-tempered diffuse functions, and d and f functions in its gaps. It has no counterpoise correction. Of the functionals, r²SCAN is the main one, and only ωB97M-V has a term for dispersion.", "search": "At each distance r²SCAN searched the spins and the numbers of filled σ, π, δ and φ orbitals, in the like double-zeta basis, with real orbitals and the symmetry C2v. It moved one electron at a time, tried the neighbouring distances' configurations and orbitals, and tried opposite spins on the two atoms. The other methods ranked up to twelve of its configurations within 2 eV of its lowest, in that basis. Its own lowest few and each of theirs were then run in the triple-zeta basis, where each method gives its lowest. They all start from r²SCAN's orbitals, so they can miss a state that it puts higher or lacks, as where Hartree–Fock would part the two spins further, or slide into another of the same symmetry. No solution's stability was tested, so one may be a saddle point, and too high. For each free atom, up to eight within 2 eV were run in every method. A d-block atom was also run from every high-spin filling of its s and d orbitals, and of their hybrids. Under about 100 eV, Hartree–Fock then made a like search of its own for the pair, and gives the lower of its two results. MP2 and CCSD(T) weren't run on that search's states.", "correlated_methods": "CCSD(T) is unrestricted MP2 in the triple-zeta basis, plus the difference between CCSD(T) and MP2 in the double-zeta one, without its highest empty orbitals. For the pair it's the lowest over the configurations that are lowest in r²SCAN, ωB97M-V or MP2. A run with an amplitude over 0.6 has broken down, and isn't counted, for the pair or for an atom. CCSD(T) also needs the same Hartree–Fock determinant in both bases. So under 100 eV it isn't given where a jump in the difference between their MP2 correlation energies suggests otherwise, as at about 0.2% of points. MP2 and CCSD(T) correlate the outer 41 of the 89 electrons, and are given only at distances where a gap still lies between those and the rest. In MP2 tests of four heavy pairs that freeze shallow shells, that raised the repulsion by up to 4% at 20 to 110 eV, and by up to 16% at a few eV.", "formulas": "ZBL, Kr–C and Molière aren't calculations of this pair. They're the general screened Coulomb formulas that simulators of sputtering and implantation use, with the last two on Firsov's screening length, as in SDTrimSP's manual (Mutzke et al., report IPP 2019-02).", "numerical_checks": "A sample of 89 pairs was searched again, about twice as widely. Atoms with open d shells are the hardest to search, and there is one such atom in 39 of those pairs, and two in 14. Of the sample's 1845 distances, the second search was over 0.05 eV lower at 5 (at worst by 0.08 eV, for Mg–La at 2.2 Å, or 4% of its energy of 2.11 eV), and the first at 4 (at worst by 0.12 eV, for Br–Zr at 2 Å, or 7.1% of its energy of -1.67 eV). At 24 test geometries of 12 pairs, a much finer grid, exact integrals on the same density, and dropping fewer nearly dependent functions each moved r²SCAN's repulsion by at most 0.004 eV, and at most 0.7%.", "lab_check": "This sort of pair hasn't been checked against measurements, which we have only for pairs of noble gases. Pairs of noble gases missed our check against 26 curves of 14 pairs, which were fitted to the scattering of fast beams between 1954 and 1974, and mostly come from one review (Leonas, Sov. Phys. Usp. 15, 266 (1973)). At the middles of those curves, from 0.4 to 78 eV, r²SCAN's closest approach is off by a mean 5.4% (the mark was 5%, the signed mean is +3.7% and the worst 13%), CCSD(T)'s by 5.4% and the ZBL formula's by 9.7%. In its changes between pairs, of a mean 0.61 Å, r²SCAN is off by 21% (the mark was a third), with the right sign in 219 of the 222 over 0.1 Å.", "free_atoms_in_r²SCAN": {"Ne": {"spin": 0, "highest_filled_level_eV": -13.97}, "Au": {"spin": 1, "highest_filled_level_eV": -6.33}}, "energies_eV": [{"distance_Å": 0.25, "r²SCAN": 7581.4, "LDA": 7569.8, "PBE0": 7579.9, "ωB97M-V": 7582.5, "Hartree–Fock": 7585.8, "ZBL": 8220.2, "Kr–C": 7668.4, "Molière": 7729.9}, {"distance_Å": 0.3, "r²SCAN": 4856.0, "LDA": 4847.2, "PBE0": 4854.5, "ωB97M-V": 4856.5, "Hartree–Fock": 4856.8, "MP2": 4853.0, "CCSD(T)": 4854.0, "ZBL": 5326.9, "Kr–C": 4967.6, "Molière": 5202.6}, {"distance_Å": 0.35, "r²SCAN": 3260.9, "LDA": 3253.2, "PBE0": 3259.7, "ωB97M-V": 3261.3, "Hartree–Fock": 3261.8, "MP2": 3257.8, "CCSD(T)": 3258.7, "ZBL": 3603.3, "Kr–C": 3352.6, "Molière": 3663.1}, {"distance_Å": 0.4, "r²SCAN": 2279.6, "LDA": 2272.5, "PBE0": 2278.6, "ωB97M-V": 2280.0, "Hartree–Fock": 2281.0, "MP2": 2276.9, "CCSD(T)": 2277.7, "ZBL": 2520.6, "Kr–C": 2334.9, "Molière": 2661.7}, {"distance_Å": 0.45, "r²SCAN": 1636.0, "LDA": 1629.7, "PBE0": 1635.1, "ωB97M-V": 1636.4, "Hartree–Fock": 1637.2, "MP2": 1633.7, "CCSD(T)": 1634.2, "ZBL": 1811.4, "Kr–C": 1667.7, "Molière": 1978.2}, {"distance_Å": 0.5, "r²SCAN": 1192.8, "LDA": 1187.3, "PBE0": 1192.0, "ωB97M-V": 1193.1, "Hartree–Fock": 1193.5, "MP2": 1190.7, "CCSD(T)": 1190.9, "ZBL": 1330.8, "Kr–C": 1216.5, "Molière": 1494.8}, {"distance_Å": 0.6, "r²SCAN": 660.0, "LDA": 655.6, "PBE0": 659.4, "ωB97M-V": 660.3, "Hartree–Fock": 660.9, "MP2": 658.6, "CCSD(T)": 658.7, "ZBL": 756.5, "Kr–C": 680.8, "Molière": 884.0}, {"distance_Å": 0.7, "r²SCAN": 385.7, "LDA": 381.8, "PBE0": 385.3, "ωB97M-V": 385.9, "Hartree–Fock": 387.0, "MP2": 385.4, "CCSD(T)": 385.0, "ZBL": 453.1, "Kr–C": 401.5, "Molière": 539.9}, {"distance_Å": 0.8, "r²SCAN": 235.2, "LDA": 231.9, "PBE0": 235.0, "ωB97M-V": 235.5, "Hartree–Fock": 237.4, "MP2": 234.8, "CCSD(T)": 235.1, "ZBL": 282.1, "Kr–C": 246.2, "Molière": 337.1}, {"distance_Å": 0.9, "r²SCAN": 146.9, "LDA": 144.3, "PBE0": 146.8, "ωB97M-V": 147.4, "Hartree–Fock": 148.9, "MP2": 146.8, "CCSD(T)": 147.2, "ZBL": 181.0, "Kr–C": 155.4, "Molière": 214.0}, {"distance_Å": 1.0, "r²SCAN": 92.91, "LDA": 90.79, "PBE0": 92.92, "ωB97M-V": 93.46, "Hartree–Fock": 94.72, "MP2": 92.99, "CCSD(T)": 93.28, "ZBL": 119.0, "Kr–C": 100.3, "Molière": 137.5}, {"distance_Å": 1.1, "r²SCAN": 59.38, "LDA": 57.61, "PBE0": 59.48, "ωB97M-V": 59.92, "Hartree–Fock": 60.94, "MP2": 59.47, "CCSD(T)": 59.76, "ZBL": 79.93, "Kr–C": 65.81, "Molière": 89.28}, {"distance_Å": 1.2, "r²SCAN": 37.56, "LDA": 36.09, "PBE0": 37.72, "ωB97M-V": 38.09, "Hartree–Fock": 39.05, "MP2": 37.55, "CCSD(T)": 37.8, "ZBL": 54.68, "Kr–C": 43.74, "Molière": 58.45}, {"distance_Å": 1.3, "r²SCAN": 23.67, "LDA": 22.53, "PBE0": 23.92, "ωB97M-V": 24.19, "Hartree–Fock": 24.98, "MP2": 23.7, "CCSD(T)": 23.89, "ZBL": 38.04, "Kr–C": 29.37, "Molière": 38.54}, {"distance_Å": 1.4, "r²SCAN": 14.95, "LDA": 14.07, "PBE0": 15.25, "ωB97M-V": 15.45, "Hartree–Fock": 16.1, "MP2": 15.03, "CCSD(T)": 15.16, "ZBL": 26.87, "Kr–C": 19.88, "Molière": 25.56}, {"distance_Å": 1.5, "r²SCAN": 9.493, "LDA": 8.809, "PBE0": 9.824, "ωB97M-V": 9.963, "Hartree–Fock": 10.53, "MP2": 9.622, "CCSD(T)": 9.704, "ZBL": 19.25, "Kr–C": 13.54, "Molière": 17.04}, {"distance_Å": 1.6, "r²SCAN": 6.088, "LDA": 5.544, "PBE0": 6.423, "ωB97M-V": 6.511, "Hartree–Fock": 7.025, "MP2": 6.25, "CCSD(T)": 6.299, "ZBL": 13.97, "Kr–C": 9.276, "Molière": 11.41}, {"distance_Å": 1.8, "r²SCAN": 2.603, "LDA": 2.239, "PBE0": 2.897, "ωB97M-V": 2.913, "Hartree–Fock": 3.343, "MP2": 2.817, "CCSD(T)": 2.806, "ZBL": 7.619, "Kr–C": 4.409, "Molière": 5.172}, {"distance_Å": 2.0, "r²SCAN": 1.174, "LDA": 0.911, "PBE0": 1.393, "ωB97M-V": 1.371, "Hartree–Fock": 1.702, "MP2": 1.378, "CCSD(T)": 1.349, "ZBL": 4.321, "Kr–C": 2.125, "Molière": 2.375}, {"distance_Å": 2.2, "r²SCAN": 0.542, "LDA": 0.348, "PBE0": 0.691, "ωB97M-V": 0.658, "Hartree–Fock": 0.905, "MP2": 0.691, "CCSD(T)": 0.673, "ZBL": 2.529, "Kr–C": 1.035, "Molière": 1.101}, {"distance_Å": 2.4, "r²SCAN": 0.243, "LDA": 0.103, "PBE0": 0.344, "ωB97M-V": 0.312, "Hartree–Fock": 0.495, "MP2": 0.342, "CCSD(T)": 0.335, "ZBL": 1.517, "Kr–C": 0.508, "Molière": 0.515}, {"distance_Å": 2.6, "r²SCAN": 0.098, "LDA": 0.0, "PBE0": 0.168, "ωB97M-V": 0.142, "Hartree–Fock": 0.277, "MP2": 0.162, "CCSD(T)": 0.161, "ZBL": 0.928, "Kr–C": 0.251, "Molière": 0.242}, {"distance_Å": 2.8, "r²SCAN": 0.029, "LDA": -0.038, "PBE0": 0.078, "ωB97M-V": 0.058, "Hartree–Fock": 0.157, "MP2": 0.071, "CCSD(T)": 0.072, "ZBL": 0.576, "Kr–C": 0.125, "Molière": 0.115}], "closest_approach": {"about": "The turning point of a head-on collision with that energy in the centre-of-mass frame, by interpolating each method's energies.", "values": [{"energy_eV": 1, "distance_Å": {"r²SCAN": 2.041, "LDA": 1.98, "PBE0": 2.094, "ωB97M-V": 2.086, "Hartree–Fock": 2.168, "MP2": 2.093, "CCSD(T)": 2.085, "ZBL": 2.569, "Kr–C": 2.21, "Molière": 2.225}, "formulas'_errors_in_%_of_r²SCAN's_distance": {"ZBL": 25.9, "Kr–C": 8.2, "Molière": 9.0}, "of_the_methods_but_Hartree–Fock": {"spread_in_%_of_r²SCAN's_distance": 5.6, "against_ZBL": "all stop the atoms closer together"}}, {"energy_eV": 3, "distance_Å": {"r²SCAN": 1.766, "LDA": 1.735, "PBE0": 1.791, "ωB97M-V": 1.792, "Hartree–Fock": 1.831, "MP2": 1.783, "CCSD(T)": 1.783, "ZBL": 2.135, "Kr–C": 1.905, "Molière": 1.94}, "formulas'_errors_in_%_of_r²SCAN's_distance": {"ZBL": 20.9, "Kr–C": 7.9, "Molière": 9.9}, "of_the_methods_but_Hartree–Fock": {"spread_in_%_of_r²SCAN's_distance": 3.3, "against_ZBL": "all stop the atoms closer together"}}, {"energy_eV": 10, "distance_Å": {"r²SCAN": 1.488, "LDA": 1.473, "PBE0": 1.496, "ωB97M-V": 1.499, "Hartree–Fock": 1.512, "MP2": 1.491, "CCSD(T)": 1.493, "ZBL": 1.709, "Kr–C": 1.58, "Molière": 1.633}, "formulas'_errors_in_%_of_r²SCAN's_distance": {"ZBL": 14.8, "Kr–C": 6.2, "Molière": 9.7}, "of_the_methods_but_Hartree–Fock": {"spread_in_%_of_r²SCAN's_distance": 1.8, "against_ZBL": "all stop the atoms closer together"}}, {"energy_eV": 30, "distance_Å": {"r²SCAN": 1.249, "LDA": 1.239, "PBE0": 1.25, "ωB97M-V": 1.253, "Hartree–Fock": 1.259, "MP2": 1.249, "CCSD(T)": 1.25, "ZBL": 1.368, "Kr–C": 1.295, "Molière": 1.361}, "formulas'_errors_in_%_of_r²SCAN's_distance": {"ZBL": 9.5, "Kr–C": 3.7, "Molière": 9.0}, "of_the_methods_but_Hartree–Fock": {"spread_in_%_of_r²SCAN's_distance": 1.1, "against_ZBL": "all stop the atoms closer together"}}, {"energy_eV": 100, "distance_Å": {"r²SCAN": 0.984, "LDA": 0.979, "PBE0": 0.984, "ωB97M-V": 0.985, "Hartree–Fock": 0.988, "MP2": 0.984, "CCSD(T)": 0.985, "ZBL": 1.043, "Kr–C": 1.001, "Molière": 1.074}, "formulas'_errors_in_%_of_r²SCAN's_distance": {"ZBL": 6.0, "Kr–C": 1.7, "Molière": 9.1}, "of_the_methods_but_Hartree–Fock": {"spread_in_%_of_r²SCAN's_distance": 0.6, "against_ZBL": "all stop the atoms closer together"}}, {"energy_eV": 300, "distance_Å": {"r²SCAN": 0.75, "LDA": 0.748, "PBE0": 0.75, "ωB97M-V": 0.75, "Hartree–Fock": 0.751, "MP2": 0.75, "CCSD(T)": 0.75, "ZBL": 0.787, "Kr–C": 0.759, "Molière": 0.825}, "formulas'_errors_in_%_of_r²SCAN's_distance": {"ZBL": 4.9, "Kr–C": 1.2, "Molière": 10.1}, "of_the_methods_but_Hartree–Fock": {"spread_in_%_of_r²SCAN's_distance": 0.3, "against_ZBL": "all stop the atoms closer together"}}, {"energy_eV": 1000, "distance_Å": {"r²SCAN": 0.529, "LDA": 0.528, "PBE0": 0.529, "ωB97M-V": 0.529, "Hartree–Fock": 0.529, "MP2": 0.528, "CCSD(T)": 0.528, "ZBL": 0.549, "Kr–C": 0.533, "Molière": 0.576}, "formulas'_errors_in_%_of_r²SCAN's_distance": {"ZBL": 3.9, "Kr–C": 0.7, "Molière": 8.9}, "of_the_methods_but_Hartree–Fock": {"spread_in_%_of_r²SCAN's_distance": 0.2, "against_ZBL": "all stop the atoms closer together"}}, {"energy_eV": 3000, "distance_Å": {"r²SCAN": 0.3612, "LDA": 0.3609, "PBE0": 0.3612, "ωB97M-V": 0.3612, "Hartree–Fock": 0.3613, "MP2": 0.3611, "CCSD(T)": 0.3611, "ZBL": 0.3751, "Kr–C": 0.3649, "Molière": 0.3808}, "formulas'_errors_in_%_of_r²SCAN's_distance": {"ZBL": 3.8, "Kr–C": 1.0, "Molière": 5.4}, "of_the_methods_but_Hartree–Fock": {"spread_in_%_of_r²SCAN's_distance": 0.1, "against_ZBL": "all stop the atoms closer together"}}]}, "momentum_transfer_cross_section": {"about": "The classical scattering integral of 1 − cos θ over the impact area, at that energy in the centre-of-mass frame, by our own quadrature. A calculated curve counts only where it's positive, so the pair's attraction is left out. The nuclear stopping is the energy that the moving atom loses to one at rest, integrated over the impact area, and so is that area times half its loss in a head-on collision. It's for the elements' mean masses, and leaves out electronic stopping.", "values": [{"energy_eV": 100, "area_Å²": {"r²SCAN": 3.54, "LDA": 3.5, "PBE0": 3.54, "ωB97M-V": 3.55, "Hartree–Fock": 3.57, "MP2": 3.54, "CCSD(T)": 3.55, "ZBL": 4.04, "Kr–C": 3.7, "Molière": 4.2}, "formulas'_errors_in_%_of_r²SCAN's_area": {"ZBL": 13.9, "Kr–C": 4.4, "Molière": 18.5}, "nuclear_stopping": {"Ne on Au": {"energy_in_the_laboratory_eV": 110, "eV_Å²": {"r²SCAN": 65.8, "ZBL": 75.0}}, "Au on Ne": {"energy_in_the_laboratory_eV": 1076, "eV_Å²": {"r²SCAN": 643.0, "ZBL": 732.0}}}}, {"energy_eV": 300, "area_Å²": {"r²SCAN": 2.15, "LDA": 2.13, "PBE0": 2.14, "ωB97M-V": 2.15, "Hartree–Fock": 2.16, "MP2": 2.14, "CCSD(T)": 2.15, "ZBL": 2.37, "Kr–C": 2.2, "Molière": 2.58}, "formulas'_errors_in_%_of_r²SCAN's_area": {"ZBL": 10.2, "Kr–C": 2.4, "Molière": 20.1}, "nuclear_stopping": {"Ne on Au": {"energy_in_the_laboratory_eV": 331, "eV_Å²": {"r²SCAN": 120.0, "ZBL": 132.0}}, "Au on Ne": {"energy_in_the_laboratory_eV": 3228, "eV_Å²": {"r²SCAN": 1170.0, "ZBL": 1290.0}}}}, {"energy_eV": 1000, "area_Å²": {"r²SCAN": 1.11, "LDA": 1.1, "PBE0": 1.11, "ωB97M-V": 1.11, "Hartree–Fock": 1.11, "MP2": 1.11, "CCSD(T)": 1.11, "ZBL": 1.2, "Kr–C": 1.13, "Molière": 1.34}, "formulas'_errors_in_%_of_r²SCAN's_area": {"ZBL": 8.5, "Kr–C": 1.7, "Molière": 20.5}, "nuclear_stopping": {"Ne on Au": {"energy_in_the_laboratory_eV": 1102, "eV_Å²": {"r²SCAN": 206.0, "ZBL": 224.0}}, "Au on Ne": {"energy_in_the_laboratory_eV": 10761, "eV_Å²": {"r²SCAN": 2010.0, "ZBL": 2180.0}}}}, {"energy_eV": 3000, "area_Å²": {"r²SCAN": 0.549, "LDA": 0.547, "PBE0": 0.548, "ωB97M-V": 0.549, "Hartree–Fock": 0.549, "MP2": 0.548, "CCSD(T)": 0.548, "ZBL": 0.589, "Kr–C": 0.557, "Molière": 0.632}, "formulas'_errors_in_%_of_r²SCAN's_area": {"ZBL": 7.4, "Kr–C": 1.5, "Molière": 15.1}, "nuclear_stopping": {"Ne on Au": {"energy_in_the_laboratory_eV": 3307, "eV_Å²": {"r²SCAN": 306.0, "ZBL": 329.0}}, "Au on Ne": {"energy_in_the_laboratory_eV": 32282, "eV_Å²": {"r²SCAN": 2990.0, "ZBL": 3210.0}}}}]}, "electronic_states": {"about": "In r²SCAN. The screening is the energy as a share of the bare nuclei's repulsion. The spin is the excess of electrons with one spin over those with the other, or 2S. Where S² is well over S(S + 1), the determinant mixes several spin states, and its spin needn't be the true ground state's. Other methods' spins are given where their lowest configuration's differs. A dipole is positive if the second atom's end is. The next configuration's energy is over the lowest's, and is given only where one that was run lies within 1 eV. It has to differ in its numbers of σ, π, δ or φ electrons, or of doubly filled orbitals.", "values": [{"distance_Å": 0.25, "screening": 0.167, "electrons": "33 σ, 36 π, 16 δ, 4 φ", "spin": 1, "S²": 0.75, "highest_filled_level_eV": -2.38, "dipole_D": 0.65, "next_configuration_eV": 0.65, "starts_tried": 5}, {"distance_Å": 0.3, "screening": 0.128, "electrons": "32 σ, 37 π, 16 δ, 4 φ", "spin": 1, "S²": 0.76, "highest_filled_level_eV": -1.86, "dipole_D": -1.25, "next_configuration_eV": 0.12, "starts_tried": 8}, {"distance_Å": 0.35, "screening": 0.1, "electrons": "32 σ, 37 π, 16 δ, 4 φ", "spin": 1, "S²": 0.76, "highest_filled_level_eV": -2.31, "dipole_D": -1.47, "next_configuration_eV": 0.66, "starts_tried": 6}, {"distance_Å": 0.4, "screening": 0.0802, "electrons": "33 σ, 36 π, 16 δ, 4 φ", "spin": 1, "S²": 0.75, "highest_filled_level_eV": -2.99, "dipole_D": 2.99, "next_configuration_eV": 0.34, "starts_tried": 6}, {"distance_Å": 0.45, "screening": 0.0647, "electrons": "33 σ, 36 π, 16 δ, 4 φ", "spin": 1, "S²": 0.76, "highest_filled_level_eV": -4.14, "dipole_D": 2.93, "starts_tried": 6}, {"distance_Å": 0.5, "screening": 0.0524, "electrons": "33 σ, 36 π, 16 δ, 4 φ", "spin": 1, "S²": 0.76, "highest_filled_level_eV": -4.59, "dipole_D": 3.21, "starts_tried": 7}, {"distance_Å": 0.6, "screening": 0.0348, "electrons": "32 σ, 37 π, 16 δ, 4 φ", "spin": 1, "S²": 0.75, "highest_filled_level_eV": -4.33, "dipole_D": -0.66, "next_configuration_eV": 0.9, "starts_tried": 15}, {"distance_Å": 0.7, "screening": 0.0237, "electrons": "32 σ, 37 π, 16 δ, 4 φ", "spin": 1, "S²": 0.95, "highest_filled_level_eV": -4.37, "dipole_D": -1.81, "next_configuration_eV": 0.87, "starts_tried": 15}, {"distance_Å": 0.8, "screening": 0.0165, "electrons": "32 σ, 37 π, 16 δ, 4 φ", "spin": 1, "S²": 0.76, "highest_filled_level_eV": -3.41, "dipole_D": -2.68, "next_configuration_eV": 0.61, "starts_tried": 14}, {"distance_Å": 0.9, "screening": 0.0116, "electrons": "32 σ, 37 π, 16 δ, 4 φ", "spin": 1, "S²": 0.76, "highest_filled_level_eV": -2.8, "dipole_D": -2.37, "next_configuration_eV": 0.48, "starts_tried": 8}, {"distance_Å": 1.0, "screening": 0.00817, "electrons": "32 σ, 37 π, 16 δ, 4 φ", "spin": 1, "S²": 0.76, "highest_filled_level_eV": -2.44, "dipole_D": -1.81, "next_configuration_eV": 0.45, "starts_tried": 6}, {"distance_Å": 1.1, "screening": 0.00574, "electrons": "32 σ, 37 π, 16 δ, 4 φ", "spin": 1, "S²": 0.75, "highest_filled_level_eV": -2.24, "dipole_D": -1.5, "next_configuration_eV": 0.12, "starts_tried": 6}, {"distance_Å": 1.2, "screening": 0.00396, "electrons": "33 σ, 36 π, 16 δ, 4 φ", "spin": 1, "S²": 0.75, "highest_filled_level_eV": -2.18, "dipole_D": -6.44, "starts_tried": 6}, {"distance_Å": 1.3, "screening": 0.0027, "electrons": "33 σ, 36 π, 16 δ, 4 φ", "spin": 1, "S²": 0.75, "highest_filled_level_eV": -2.93, "dipole_D": -5.16, "starts_tried": 6}, {"distance_Å": 1.4, "screening": 0.00184, "electrons": "33 σ, 36 π, 16 δ, 4 φ", "spin": 1, "S²": 0.75, "highest_filled_level_eV": -3.66, "dipole_D": -4.29, "starts_tried": 6}, {"distance_Å": 1.5, "screening": 0.00125, "electrons": "33 σ, 36 π, 16 δ, 4 φ", "spin": 1, "S²": 0.75, "highest_filled_level_eV": -4.28, "dipole_D": -3.66, "starts_tried": 6}, {"distance_Å": 1.6, "screening": 0.000856, "electrons": "33 σ, 36 π, 16 δ, 4 φ", "spin": 1, "S²": 0.75, "highest_filled_level_eV": -4.75, "dipole_D": -3.17, "starts_tried": 5}, {"distance_Å": 1.8, "screening": 0.000412, "electrons": "33 σ, 36 π, 16 δ, 4 φ", "spin": 1, "S²": 0.75, "highest_filled_level_eV": -5.35, "dipole_D": -2.4, "starts_tried": 8}, {"distance_Å": 2.0, "screening": 0.000206, "electrons": "33 σ, 36 π, 16 δ, 4 φ", "spin": 1, "S²": 0.75, "highest_filled_level_eV": -5.66, "dipole_D": -1.79, "starts_tried": 8}, {"distance_Å": 2.2, "screening": 0.000105, "electrons": "33 σ, 36 π, 16 δ, 4 φ", "spin": 1, "S²": 0.75, "highest_filled_level_eV": -5.85, "dipole_D": -1.27, "starts_tried": 8}, {"distance_Å": 2.4, "screening": 5.12e-05, "electrons": "33 σ, 36 π, 16 δ, 4 φ", "spin": 1, "S²": 0.75, "highest_filled_level_eV": -6.01, "dipole_D": -0.87, "starts_tried": 8}, {"distance_Å": 2.6, "screening": 2.24e-05, "electrons": "33 σ, 36 π, 16 δ, 4 φ", "spin": 1, "S²": 0.75, "highest_filled_level_eV": -6.12, "dipole_D": -0.57, "starts_tried": 8}, {"distance_Å": 2.8, "screening": 7.23e-06, "electrons": "33 σ, 36 π, 16 δ, 4 φ", "spin": 1, "S²": 0.75, "highest_filled_level_eV": -6.21, "dipole_D": -0.36, "starts_tried": 8}]}, "convergence_with_the_basis": [{"distance_Å": 0.35, "r²SCAN_eV": {"double_zeta": 3289.2, "triple_zeta": 3260.9, "quadruple_zeta": 3257.7}, "triple_over_quadruple_in_%": 0.1}, {"distance_Å": 0.8, "r²SCAN_eV": {"double_zeta": 238.8, "triple_zeta": 235.2, "quadruple_zeta": 234.5}, "triple_over_quadruple_in_%": 0.3}, {"distance_Å": 1.3, "r²SCAN_eV": {"double_zeta": 24.06, "triple_zeta": 23.67, "quadruple_zeta": 23.63}, "triple_over_quadruple_in_%": 0.2}, {"distance_Å": 1.8, "r²SCAN_eV": {"double_zeta": 2.679, "triple_zeta": 2.603, "quadruple_zeta": 2.602}, "triple_over_quadruple_in_%": 0.0}], "against_VASP": {"about": "How close VASP's PAW files can come. These are other runs than those above: r²SCAN without spin and with Fermi smearing of 0.3 eV, for the pair and its atoms, so that both codes treat spin and occupations alike. The values are free energies. VASP had its PBE-made files, a cubic box of 11 Å and the stated cutoff. Its error is against PySCF with all electrons, and includes those of its frozen cores, its overlapping spheres, its cutoff and its box, and that of PySCF's basis. The box's reached 3.5% in tests with Cs, at 3 eV. VASP's error is given as a percentage only where the all-electron repulsion is over 3 eV. A null is a run that didn't converge or finish, as VASP's may not where its spheres overlap far.", "values": [{"distance_Å": 0.9, "all_electrons_eV": 146.7, "VASP_eV": {"Ne and Au at 400 eV": 103.5, "Ne_GW and Au_sv_GW at 900 eV": 169.6}, "error_in_%": {"Ne and Au at 400 eV": -29.5, "Ne_GW and Au_sv_GW at 900 eV": 15.6}}, {"distance_Å": 1.0, "all_electrons_eV": 92.73, "VASP_eV": {"Ne and Au at 400 eV": 66.27, "Ne_GW and Au_sv_GW at 900 eV": 104.2}, "error_in_%": {"Ne and Au at 400 eV": -28.5, "Ne_GW and Au_sv_GW at 900 eV": 12.3}}, {"distance_Å": 1.1, "all_electrons_eV": 59.08, "VASP_eV": {"Ne and Au at 400 eV": 43.96, "Ne_GW and Au_sv_GW at 900 eV": 64.94}, "error_in_%": {"Ne and Au at 400 eV": -25.6, "Ne_GW and Au_sv_GW at 900 eV": 9.9}}, {"distance_Å": 1.2, "all_electrons_eV": 37.66, "VASP_eV": {"Ne and Au at 400 eV": 30.02, "Ne_GW and Au_sv_GW at 900 eV": 40.54}, "error_in_%": {"Ne and Au at 400 eV": -20.3, "Ne_GW and Au_sv_GW at 900 eV": 7.7}}, {"distance_Å": 1.3, "all_electrons_eV": 23.94, "VASP_eV": {"Ne and Au at 400 eV": 20.75, "Ne_GW and Au_sv_GW at 900 eV": 25.25}, "error_in_%": {"Ne and Au at 400 eV": -13.3, "Ne_GW and Au_sv_GW at 900 eV": 5.5}}, {"distance_Å": 1.4, "all_electrons_eV": 15.26, "VASP_eV": {"Ne and Au at 400 eV": 14.27, "Ne_GW and Au_sv_GW at 900 eV": 15.85}, "error_in_%": {"Ne and Au at 400 eV": -6.5, "Ne_GW and Au_sv_GW at 900 eV": 3.9}}, {"distance_Å": 1.5, "all_electrons_eV": 9.798, "VASP_eV": {"Ne and Au at 400 eV": 9.668, "Ne_GW and Au_sv_GW at 900 eV": 10.11}, "error_in_%": {"Ne and Au at 400 eV": -1.3, "Ne_GW and Au_sv_GW at 900 eV": 3.1}}, {"distance_Å": 1.6, "all_electrons_eV": 6.359, "VASP_eV": {"Ne and Au at 400 eV": 6.447, "Ne_GW and Au_sv_GW at 900 eV": 6.537}, "error_in_%": {"Ne and Au at 400 eV": 1.4, "Ne_GW and Au_sv_GW at 900 eV": 2.8}}, {"distance_Å": 1.8, "all_electrons_eV": 2.776, "VASP_eV": {"Ne and Au at 400 eV": 2.833, "Ne_GW and Au_sv_GW at 900 eV": 2.834}}, {"distance_Å": 2.0, "all_electrons_eV": 1.258, "VASP_eV": {"Ne and Au at 400 eV": 1.282, "Ne_GW and Au_sv_GW at 900 eV": 1.276}}, {"distance_Å": 2.2, "all_electrons_eV": 0.574, "VASP_eV": {"Ne and Au at 400 eV": 0.587, "Ne_GW and Au_sv_GW at 900 eV": 0.58}}]}, "run_times": ["a free atom's levels in PySCF, in r²SCAN and then Hartree–Fock, to choose its frozen core, 2 runs (1 atoms): 2 to 28 s each on 16 vCPUs (AMD EPYC).", "all-electron runs of a free atom in PySCF: a search of its configurations in r²SCAN, and then LDA, PBE0, ωB97M-V, Hartree–Fock, MP2 and CCSD(T), 2 runs (1 atoms): 15 to 83 s each on 16 vCPUs (AMD EPYC).", "all-electron runs of the pair at each distance in PySCF: a search of its configurations in r²SCAN, and then LDA, PBE0, ωB97M-V, Hartree–Fock, MP2 and CCSD(T) (2 atoms): 4,185 s on 32 vCPUs (AMD EPYC).", "a search of the pair's configurations, in all-electron Hartree–Fock in PySCF (2 atoms): 737 s on 16 vCPUs (AMD EPYC).", "all-electron runs of a free atom in PySCF, from each high-spin filling of its s and d orbitals: r²SCAN, LDA, PBE0, ωB97M-V, Hartree–Fock, MP2 and CCSD(T) (1 atoms): 163 s on 16 vCPUs (AMD EPYC).", "a wider search of the pair's configurations, in all-electron r²SCAN in PySCF (2 atoms): 261 s on 32 vCPUs (AMD EPYC).", "all-electron r²SCAN single points without spin in PySCF, of the pair and its atoms (2 atoms): 122 s on 16 vCPUs (Intel Xeon)."]}